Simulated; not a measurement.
{"title": "Diffusion of Be through Ta₂AlC, by Al vacancies", "series": ["Be in conducting carbides, on a metal's site", "Guests in Ta₂AlC, on the Al site"], "method": "Plane-wave PAW DFT in our DFT code, in a neutral periodic cell of the ideal crystal, of fixed size, at 0 K, with no zero-point energy or spin–orbit coupling. The learned potential PET-OMat-S 1.0 proposed starting structures, and gives none of the values. r²SCAN relaxed them with quicker settings: a 2×2×2 k-mesh, a smearing of 0.2 eV, coarser grids, larger cores for a host's late metals, and plane waves that fade out around 390 eV. r²SCAN's energies are single points at those structures, on a 6×6×5 mesh (interpolated from a coarser one) with that cutoff at 390 eV and a search for lower electronic and magnetic states, and are extrapolated from a smearing of 0.1 eV to none. PBEsol, RPBE and optB86b-vdW gave single points on the coarse mesh, with spin only where r²SCAN has moments and with those structures stretched to each one's own lattice, and take r²SCAN's correction for the mesh. Tantalum has 13 valence electrons.", "search": "The potential found 11 forms and tried 49 paths between them. r²SCAN then made 14 relaxations, screened the saddles that could matter by single points, and made 6 climbing-image elastic bands, from bent starts. No saddle's vibrations were calculated. The search allows one vacancy, within 6.1 Å of the guest, and at most one host atom on a wrong site, so it leaves out clusters of vacancies. This is diffusion through the perfect lattice, while in a real film grain boundaries are often much faster.", "definitions": "The migration barrier is the highest saddle of the lowest path found on which the guest can travel without end, over the defect's lowest form. The pair has to travel as a whole, so the vacancy must also get round the guest, or leave it and come back. A binding energy is positive where the two attract. The activation energies are the highest saddle over the lone guest on its site, with and without the cost of making the vacancy, and hold at low temperature while few guests are paired. But where a vacancy costs less than the binding energy, most guests on these sites are paired in equilibrium, so the one with equilibrium vacancies counts from the pair, and equals the migration barrier. Clusters aren't allowed for. A guest that prefers another sort of site has to pay that difference too. A removed host atom joins its own pure element (body-centred cubic Ta; face-centred cubic Al; diamond), so energies for different sites aren't for one equilibrium. A relaxation volume is by how much the defect would swell the crystal at a fixed shape (which the bulk modulus also assumes), and directions are on the conventional cell's three axes.", "known_errors": "Against measurements, the main method's activation energies with equilibrium vacancies, taken at a pure element's chemical potential or midway between the two and not at these records' narrower limits, were 51% off on average (2.25 eV, and at worst 101% too high, for Mo in MoSi₂) for 10 cases in TiC, ZrC, NbC, NiAl, MoSi₂, TiSi₂, CoSi₂ and TiN, and 9 were too high. That misses our mark for the values. The other functionals erred alike. The cell's size and the search's limits explain a part. The rest, which wasn't tested, is probably that real samples are off stoichiometry, and diffuse by clusters of defects or along boundaries. So diffusion in a real film may be many decades faster. The barrier wasn't checked apart from the other terms. In tests, a final mesh 1.6 times as dense moved 9 barriers by 0.01 eV on average (0.4% of their size, and 0.03 eV at most), and 21 vacancies' formation energies by 0.03 eV on average (1.4% of their size, and 0.13 eV at most). Cells of twice the size moved 14 barriers by 0.09 eV on average (3.0% of their size, and 0.39 eV at most), and 12 vacancies' formation energies by 0.07 eV on average (2.3% of their size, and 0.29 eV at most). VASP in our DFT code's place moved 7 barriers by 0.01 eV on average (0.3% of their size, and 0.02 eV at most), and 4 vacancies' formation energies by 0.01 eV on average (0.3% of their size, and 0.02 eV at most). The search can miss a lower path or form. Of 53 routes that a test searched again, twice as hard and with other potentials, 4 ended with a saddle or a resting form over 0.1 eV lower, and 2 with one that much higher, by up to 23% of the barrier. Binding energies are less sure in proportion. The denser mesh moved 7 of them by 0.03 eV on average (9% of their size, and 0.06 eV at most), and the larger cells moved 10 by 0.04 eV (10%, and 0.14 eV at most).", "host": {"name": "Ta₂AlC", "structure": "layered MAX phase", "space_group": "P6_3/mmc (194)", "r²SCAN lattice constants, Å": [3.076, 3.076, 13.93], "r²SCAN bulk modulus, GPa": 205, "supercell": "128 sites, at least 12.3 Å from their images", "formation energy, eV per atom": {"r²SCAN": -0.62, "PBEsol": -0.58, "RPBE": -0.56, "optB86b-vdW": -0.57}}, "values": {"migration barrier, eV": {"r²SCAN": 0.69, "PBEsol": 0.71, "RPBE": 0.67, "optB86b-vdW": 0.68}, "vacancy's formation energy, eV": {"against pure Al": {"r²SCAN": 2.94, "PBEsol": 3.01, "RPBE": 2.71, "optB86b-vdW": 2.92}}, "activation energy with equilibrium vacancies, eV": {"against pure Al": {"r²SCAN": 3.7, "PBEsol": 3.77, "RPBE": 3.43, "optB86b-vdW": 3.65}}, "binding energy of the lowest pair, eV": {"r²SCAN": -0.07, "PBEsol": -0.06, "RPBE": -0.06, "optB86b-vdW": -0.06}, "activation energy at a fixed concentration of vacancies, eV": {"r²SCAN": 0.76, "PBEsol": 0.76, "RPBE": 0.72, "optB86b-vdW": 0.74}, "r²SCAN binding energy of a pair 5.33 Å apart, eV": -0.07, "the path's highest hop that moves the guest": {"in which": "the guest moves 2.98 Å", "its top over the lowest pair, eV": {"r²SCAN": 0.58, "PBEsol": 0.62, "RPBE": 0.58, "optB86b-vdW": 0.59}}, "directions": "That barrier is for travel within the (0 0 1) plane or any equivalent. No way in all three dimensions was established. A vacancy that goes further than 6.1 Å from the guest wasn't tried, and might open more directions at that barrier.", "agreement": "r²SCAN, PBEsol, RPBE and optB86b-vdW put the migration barrier from 0.67 to 0.71 eV, a spread of 6% of r²SCAN's value."}, "rates": {"about": "Each is log₁₀ of a rate in s⁻¹, as ν exp(−E/kT) with that functional's energy. ν is 3.8 THz, the frequency in a sine-shaped well of the limiting hop's r²SCAN height, length and mass. That leaves out the entropy and the number of equivalent hops, which can add two or more decades, and an error of 0.1 eV is 0.75 decades at 400 °C.", "one pair's passages over the highest saddle": {"100 °C": {"r²SCAN": 3.3, "PBEsol": 3.0, "RPBE": 3.6, "optB86b-vdW": 3.4}, "400 °C": {"r²SCAN": 7.4, "PBEsol": 7.3, "RPBE": 7.6, "optB86b-vdW": 7.5}, "800 °C": {"r²SCAN": 9.3, "PBEsol": 9.3, "RPBE": 9.5, "optB86b-vdW": 9.4}}}, "the lowest form, in r²SCAN": {"form": "The guest is on a site of Al, 0.0 Å from its centre. Empty site: Al (5.3 Å from the guest).", "guest's nearest atoms' distances, Å": {"Ta": [2.81, 2.81, 2.81, 2.81, 2.83, 2.83], "Al": [3.04, 3.04, 3.04, 3.05, 3.05, 3.05]}, "guest's moment, μB": 0.0, "relaxation volume, Å³": -4.2, "atoms around the guest (x y z from it, Å)": "Ta 1.52 0.86 2.20; Ta 1.53 0.86 -2.20; Ta -1.53 0.86 -2.20; Ta -1.53 0.86 2.20; Ta 0.00 -1.77 -2.21; Ta 0.00 -1.77 2.21; Al -1.53 -2.63 0.00; Al 1.52 -2.63 0.00; Al 3.04 -0.01 0.00; Al -3.05 -0.01 0.00; Al 1.46 2.67 0.00; Al -1.46 2.67 0.00"}, "the highest saddle, in r²SCAN": {"on a hop in which": "an atom of Al moves 2.92 Å", "that atom's nearest atoms' distances, Å": {"Al": [2.55, 2.9], "Ta": [2.65, 2.65, 2.99, 2.99, 3.0, 3.0]}, "guest's nearest atoms' distances, Å": {"Ta": [2.8, 2.8, 2.81, 2.81, 2.82, 2.82], "Al": [2.98, 3.01, 3.02, 3.04, 3.07]}, "guest's moment, μB": 0.0, "relaxation volume, Å³": -2.4, "atoms around the guest (x y z from it, Å)": "Ta 1.48 0.89 2.20; Ta 1.48 0.89 -2.20; Ta -0.04 -1.75 -2.20; Ta -0.04 -1.75 2.20; Ta -1.57 0.91 -2.15; Ta -1.58 0.91 2.16; Al 1.37 2.65 0.00; Al 3.01 0.04 0.00; Al 1.50 -2.63 0.00; Al -3.03 -0.24 0.00; Al -1.53 -2.66 0.00"}, "path": {"about": "Energies here are r²SCAN's with the quicker settings, over form A, which is the lowest with the final ones. These hops can be repeated without end, and each round advances the guest by 2.66 Å along [2 1 0] on average.", "forms": {"A": {"energy, eV": 0.0, "form": "The guest is on a site of Al, 0.0 Å from its centre. Empty site: Al (5.3 Å from the guest)."}, "B": {"energy, eV": 0.01, "form": "The guest is on a site of Al, 0.02 Å from its centre. Empty site: Al (5.3 Å from the guest)."}, "C": {"energy, eV": 0.12, "form": "The guest is on a site of Al, 0.08 Å from its centre. Empty site: Al (3.0 Å from the guest)."}}, "hops": [{"from": "B", "to": "C", "in which": "an atom of Al moves 2.92 Å", "top, eV": 0.69}, {"from": "C", "to": "C", "in which": "the guest moves 2.98 Å", "top, eV": 0.58}, {"from": "C", "to": "C", "in which": "an atom of Al moves 2.77 Å", "top, eV": 0.32}, {"from": "C", "to": "B", "in which": "an atom of Al moves 2.92 Å", "top, eV": 0.69}]}, "run_times": ["r²SCAN relaxation of the perfect supercell, in our DFT code (128 atoms): 80 s on 16 vCPUs (AMD EPYC).", "r²SCAN single points at the full cutoff, on the fine mesh with a search for lower electronic states, and on the coarse mesh, in our DFT code, 2 runs (127 to 128 atoms): 468 to 488 s each on 32 vCPUs (AMD EPYC).", "single points in PBEsol, RPBE, optB86b-vdW, in our DFT code, 2 runs (127 to 128 atoms): 179 to 204 s each on 8 vCPUs (AMD EPYC, Intel Xeon).", "relaxations of a reference crystal or molecule in each functional, in our DFT code, 10 runs (1 to 8 atoms): 4 to 43 s each on 8 vCPUs (AMD EPYC, Intel Xeon).", "a search for forms and paths with the learned potential PET-OMat-S 1.0, which only proposes structures (127 atoms): 537 s on 8 vCPUs (Intel Xeon).", "a stretch of the search for the lowest path, which is many r²SCAN relaxations and elastic bands, in our DFT code (127 atoms): 231 s on one H100.", "r²SCAN single points at the full cutoff, on the fine mesh with a search for lower electronic states, and on the coarse mesh, in our DFT code, 4 runs (127 to 128 atoms): 30 to 34 s each on one H100.", "single points in PBEsol, RPBE, optB86b-vdW, in our DFT code, 2 runs (127 to 128 atoms): 10 to 30 s each on one H100.", "a search for single sites' forms with the learned potential PET-OMat-S 1.0, which only proposes structures, 2 runs (127 to 128 atoms): 66 to 206 s each on 4 vCPUs (AMD EPYC).", "r²SCAN relaxations of one site, in our DFT code, 2 runs (127 to 128 atoms): 122 to 257 s each on 8 vCPUs (AMD EPYC, AMD EPYC 9755)."]}